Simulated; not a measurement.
{"formula": "YPtSb", "space_group": "F-43m", "property": "the gap and the moments in HISS, a hybrid with two range separations", "method": {"name": "a middle-range hybrid, starting from the crystal as relaxed in r²SCAN", "program": "dft", "run_in": "HISS", "in_general": "HISS has exact exchange only at middle range (Lucero et al., 2012). Spin–orbit coupling and zero-point motion are left out. Allowing for those, in our tests it usually beat HSE06 in main-group semiconductors above 1.5 eV (tetrahedral ones mostly within 0.3), copper and silver halides, and wide-gap ionic crystals, though there it stays too narrow. Narrower gaps were too wide, and transition-metal oxides' by up to 3 eV. The DFT code gives the levels and the moments, and our own scripts find the band edges among them.", "caveats": ["The authors of HISS fitted its three parameters partly to the band gaps of a small set of solids, and this crystal may have been among them."]}, "notes": ["The DFT code calculated the crystal as relaxed in r²SCAN, with no atom moved, in HISS, which has exact exchange only at middle range, on PBE: at most 36%, where two electrons are 0.8 Å apart, and none where they meet or are far apart."], "values": {"band_gap_by_HISS_in_eV": 0.9, "excess_of_the_least_direct_gap_over_the_band_gap_by_HISS_in_eV": 0.08}, "structure": {"cell": {"a": 6.585}, "sites": [["Y", "4a", 0, 0, 0], ["Pt", "4c", 0.25, 0.25, 0.25], ["Sb", "4b", 0.5, 0.5, 0.5]], "relaxed_in": "r²SCAN", "starting_structure": "a measured one from the Crystallography Open Database"}, "notes_on_the_results": {"notes": ["Band gap (HISS): 0.90 eV, indirect, from Γ to X. The least direct gap is 0.98 eV, at Γ. r²SCAN's own gap is 0.46 eV, and direct."]}, "run_times": {"this_calculation": ["HISS single point (3 atoms, 6×6×6 k-mesh): 9 s on 16 vCPUs (AMD EPYC)."]}}